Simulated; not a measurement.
{"series": "Permittivity and gap: perovskite SrTiO₃, as a (hkl) film at +2% biaxial strain", "what_changes": "the film's plane", "about": "These values are gathered from the members' own records, and the series may have further members that aren't given here. A pair of members is compared in the methods that have both. The methods disagree on it if two put it in opposite orders, each by more than any stated margin, and it's otherwise too close to tell if one is within that margin. Signs are counted likewise. A percentage is null where the mean size is within the margin. Agreement between methods doesn't show that they're right.", "quantities": [{"quantity": "1000 over the static permittivity normal to the film", "methods_and_checks": ["DFT in VASP at 0 K, in small ordered cells, from structures that the learned potential PET-MAD proposed. Each functional has its own relaxations. A ferroelectric cell's permittivity is that of one frozen domain. So a dopant or strain that makes it more polar can lower it here, and yet raise it at room temperature, by bringing the Curie point nearer. No such permittivity has a check against measurements. Of the checks against measurements that bear on such cells, r²SCAN+rVV10 passed 2 and missed 3, as the members' records say. Undoped SrTiO₃ is slightly ferroelectric here in r²SCAN+rVV10 and PBEsol, but not in the LDA, so a change that undoes this can raise its permittivity. The real crystal isn't polar even when cold, because of its ions' quantum motion, which is left out here."], "members": [{"member": "(001)", "note": "By formal charges, its ions' shifts give a polarisation in µC/cm² of 24.1 in r²SCAN+rVV10, 26.2 in PBEsol and 22.6 in the LDA. Its own record lists a doubt.", "r²SCAN+rVV10": 10.3, "PBEsol": 9.5, "LDA": 11.1}, {"member": "(110)", "note": "By formal charges, its ions' shifts give a polarisation in µC/cm² of 21.2 in r²SCAN+rVV10, 23.7 in PBEsol and 16.1 in the LDA. In the LDA a direction is too flat to resolve, so the value may be as low as 0. Its own record lists a doubt.", "r²SCAN+rVV10": 8.5, "PBEsol": 10.1, "LDA": 4.8}, {"member": "(111)", "note": "By formal charges, its ions' shifts give a polarisation in µC/cm² of 20.3 in r²SCAN+rVV10, 22.6 in PBEsol and 14.4 in the LDA. Its own record lists a doubt.", "r²SCAN+rVV10": 10.2, "PBEsol": 11.1, "LDA": 4.6}], "agreement": {"margin": 0.3, "all methods": {"on_each_member's_sign": {"agree": 3, "disagree": 0}, "on_each_pair's_order": {"agree": 0, "disagree": 2, "too_close_to_tell": 1}}, "PBEsol against r²SCAN+rVV10": {"on_each_member's_sign": {"agree": 3, "disagree": 0}, "on_each_pair's_order": {"agree": 1, "disagree": 1, "too_close_to_tell": 1}, "mean_difference": 0.567, "mean_absolute_difference_as_percent_of_the_mean_size": 11.4, "mean_absolute_difference_in_changes_between_members_as_percent_of_their_mean_size": 133.3}, "LDA against r²SCAN+rVV10": {"on_each_member's_sign": {"agree": 3, "disagree": 0}, "on_each_pair's_order": {"agree": 1, "disagree": 0, "too_close_to_tell": 2}, "mean_difference": -2.83, "mean_absolute_difference_as_percent_of_the_mean_size": 34.8, "mean_absolute_difference_in_changes_between_members_as_percent_of_their_mean_size": 355.6}}}, {"quantity": "1000 over the mean static permittivity", "methods_and_checks": ["DFT in VASP at 0 K, in small ordered cells, from structures that the learned potential PET-MAD proposed. Each functional has its own relaxations. A ferroelectric cell's permittivity is that of one frozen domain. So a dopant or strain that makes it more polar can lower it here, and yet raise it at room temperature, by bringing the Curie point nearer. No such permittivity has a check against measurements. Of the checks against measurements that bear on such cells, r²SCAN+rVV10 passed 2 and missed 3, as the members' records say. Undoped SrTiO₃ is slightly ferroelectric here in r²SCAN+rVV10 and PBEsol, but not in the LDA, so a change that undoes this can raise its permittivity. The real crystal isn't polar even when cold, because of its ions' quantum motion, which is left out here."], "members": [{"member": "(001)", "note": "By formal charges, its ions' shifts give a polarisation in µC/cm² of 24.1 in r²SCAN+rVV10, 26.2 in PBEsol and 22.6 in the LDA. Its own record lists a doubt.", "r²SCAN+rVV10": 13.0, "PBEsol": 12.8, "LDA": 11.7}, {"member": "(110)", "note": "By formal charges, its ions' shifts give a polarisation in µC/cm² of 21.2 in r²SCAN+rVV10, 23.7 in PBEsol and 16.1 in the LDA. Its own record lists a doubt.", "r²SCAN+rVV10": 8.7, "PBEsol": 10.2, "LDA": 5.0}, {"member": "(111)", "note": "By formal charges, its ions' shifts give a polarisation in µC/cm² of 20.3 in r²SCAN+rVV10, 22.6 in PBEsol and 14.4 in the LDA. Its own record lists a doubt.", "r²SCAN+rVV10": 7.3, "PBEsol": 7.5, "LDA": 3.0}], "agreement": {"margin": 0.4, "all methods": {"on_each_member's_sign": {"agree": 3, "disagree": 0}, "on_each_pair's_order": {"agree": 3, "disagree": 0}}, "PBEsol against r²SCAN+rVV10": {"on_each_member's_sign": {"agree": 3, "disagree": 0}, "on_each_pair's_order": {"agree": 3, "disagree": 0}, "mean_difference": 0.5, "mean_absolute_difference_as_percent_of_the_mean_size": 6.6, "mean_absolute_difference_in_changes_between_members_as_percent_of_their_mean_size": 29.8}, "LDA against r²SCAN+rVV10": {"on_each_member's_sign": {"agree": 3, "disagree": 0}, "on_each_pair's_order": {"agree": 3, "disagree": 0}, "mean_difference": -3.1, "mean_absolute_difference_as_percent_of_the_mean_size": 32.1, "mean_absolute_difference_in_changes_between_members_as_percent_of_their_mean_size": 52.6}}}, {"quantity": "the permittivity between fields of ±1 MV/cm normal to the film", "methods_and_checks": ["DFT in VASP at 0 K, in small ordered cells, from structures that the learned potential PET-MAD proposed. Each functional has its own relaxations. Of the checks against measurements that bear on such cells, r²SCAN+rVV10 passed none and missed 1, as the members' records say."], "members": [{"member": "(001)", "note": "Its own record lists a doubt.", "r²SCAN+rVV10": 90.6, "PBEsol": 98.7, "LDA": 86.1}, {"member": "(110)", "note": "The field switches it in every functional. Its own record lists a doubt.", "r²SCAN+rVV10": 251.0, "PBEsol": 282.0, "LDA": 230.0}, {"member": "(111)", "note": "The field switches it in every functional. Its own record lists a doubt.", "r²SCAN+rVV10": 187.0, "PBEsol": 298.0, "LDA": 328.0}], "agreement": {"margin": 6.9, "all methods": {"on_each_member's_sign": {"agree": 3, "disagree": 0}, "on_each_pair's_order": {"agree": 2, "disagree": 1}}, "PBEsol against r²SCAN+rVV10": {"on_each_member's_sign": {"agree": 3, "disagree": 0}, "on_each_pair's_order": {"agree": 2, "disagree": 1}, "mean_difference": 50.0, "mean_absolute_difference_as_percent_of_the_mean_size": 28.4, "mean_absolute_difference_in_changes_between_members_as_percent_of_their_mean_size": 64.2}, "LDA against r²SCAN+rVV10": {"on_each_member's_sign": {"agree": 3, "disagree": 0}, "on_each_pair's_order": {"agree": 2, "disagree": 1}, "mean_difference": 38.5, "mean_absolute_difference_as_percent_of_the_mean_size": 31.5, "mean_absolute_difference_in_changes_between_members_as_percent_of_their_mean_size": 101.0}}}, {"quantity": "the gap, in eV", "methods_and_checks": ["DFT in VASP at 0 K, in small ordered cells, from structures that the learned potential PET-MAD proposed. Each functional has its own relaxations, but for the hybrids and any G₀W₀, which are on the r²SCAN+rVV10 structures. Of the checks against measurements that bear on such cells, HSE06 passed 1 and missed none, as the members' records say."], "members": [{"member": "(001)", "note": "Its own record lists a doubt.", "r²SCAN+rVV10": 2.64, "PBEsol": 2.3, "LDA": 2.22, "HSE06": 3.78, "dielectric-dependent hybrid": 3.81}, {"member": "(110)", "note": "Its own record lists a doubt.", "r²SCAN+rVV10": 2.55, "PBEsol": 2.26, "LDA": 2.1, "HSE06": 3.68, "dielectric-dependent hybrid": 3.68}, {"member": "(111)", "note": "Its own record lists a doubt.", "r²SCAN+rVV10": 2.5, "PBEsol": 2.17, "LDA": 2.04, "HSE06": 3.62, "dielectric-dependent hybrid": 3.62}], "agreement": {"margin": 0.02, "all methods": {"on_each_member's_sign": {"agree": 3, "disagree": 0}, "on_each_pair's_order": {"agree": 3, "disagree": 0}}, "PBEsol against r²SCAN+rVV10": {"on_each_member's_sign": {"agree": 3, "disagree": 0}, "on_each_pair's_order": {"agree": 3, "disagree": 0}, "mean_difference": -0.32, "mean_absolute_difference_as_percent_of_the_mean_size": 12.5, "mean_absolute_difference_in_changes_between_members_as_percent_of_their_mean_size": 35.7}, "LDA against r²SCAN+rVV10": {"on_each_member's_sign": {"agree": 3, "disagree": 0}, "on_each_pair's_order": {"agree": 3, "disagree": 0}, "mean_difference": -0.443, "mean_absolute_difference_as_percent_of_the_mean_size": 17.3, "mean_absolute_difference_in_changes_between_members_as_percent_of_their_mean_size": 28.6}, "HSE06 against r²SCAN+rVV10": {"on_each_member's_sign": {"agree": 3, "disagree": 0}, "on_each_pair's_order": {"agree": 3, "disagree": 0}, "mean_difference": 1.13, "mean_absolute_difference_as_percent_of_the_mean_size": 44.1, "mean_absolute_difference_in_changes_between_members_as_percent_of_their_mean_size": 14.3}, "dielectric-dependent hybrid against r²SCAN+rVV10": {"on_each_member's_sign": {"agree": 3, "disagree": 0}, "on_each_pair's_order": {"agree": 3, "disagree": 0}, "mean_difference": 1.14, "mean_absolute_difference_as_percent_of_the_mean_size": 44.5, "mean_absolute_difference_in_changes_between_members_as_percent_of_their_mean_size": 35.7}}}]}